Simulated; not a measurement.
{"formula": "HfGe", "space_group": "P6_3/mmc", "property": "relaxed structure and formation energy", "method": {"name": "r²SCAN", "program": "dft", "known_error": "On alloys and other crystals with few anions or none in our tests, it missed measured formation enthalpies by 0.05 eV per atom and volumes by 1.5% on average. Its competing phases and elements may have used any of our builds. Put on one zero, their energies agreed within 0.13 meV per atom in nine of ten, but about one magnetic run in fifty ended in another state."}, "notes": ["A learned potential took the relaxation's first steps, and DFT finished it. No distortion of lower symmetry was looked for, except any that an order of spins or orbitals brings, so the crystal may be unstable against one.", "The values with spin–orbit coupling rest on a further run, with no atom moved. All the others leave it out.", "The hull is built from a list of measured and predicted phases of these elements, in the same method. Most of those were relaxed by a learned potential and then loosely by DFT, which in a few left the potential's cell as it was.", "In our tests the cohesive energies of 22 transition metals missed by 0.4 eV per atom on average, and a compound carries its elements' errors in proportion.", "The states at the Fermi level are averaged over about 0.1 eV.", "The formation energy is relative to hcp Hf and diamond Ge."], "structure": {"cell": {"a": 4.014, "c": 5.635}, "sites": [["Hf", "2c", "1/3", "2/3", 0.25], ["Ge", "2a", 0, 0, 0]], "relaxed_in": "r²SCAN", "before_relaxation": {"source": "a calculated one from the Open Quantum Materials Database", "space_group": "P6_3/mmc", "cell": {"a": 4.039, "c": 5.632}, "sites": [["Hf", "2c", "1/3", "2/3", 0.25], ["Ge", "2a", 0, 0, 0]]}}, "values": {"formation_energy_eV_per_atom": -0.654, "energy_above_hull_meV_per_atom": 38, "cohesive_energy_eV_per_atom": 5.78, "band_gap_eV": 0.0, "states_at_fermi_level_per_eV_per_atom": 0.12, "unenhanced_sommerfeld_coefficient_mJ_per_K2_per_mol_of_atoms": 0.29, "density_g_per_cm3": 10.61, "volume_Å3_per_atom": 19.66, "magnetic_order": "none", "formation_energy_with_spin_orbit_eV_per_atom": -0.655, "band_gap_with_spin_orbit_eV": 0.0, "states_at_fermi_level_with_spin_orbit_per_eV_per_atom": 0.09, "dimensions_of_bonding": 3, "is_polar": false, "nearest_neighbours_Å": {"Hf–Ge": 2.71}, "neighbours": {"Hf": "6 Ge at 2.71 Å and 6 Hf at 3.65 Å", "Ge": "6 Hf at 2.71 Å and 2 Ge at 2.82 Å"}, "lowest_mixture_of_other_formulas": [{"formula": "Hf5Ge4", "space_group": "Pnma", "share_of_atoms": 0.75, "formation_energy_eV_per_atom": -0.763, "structure_is_from": "the Materials Project"}, {"formula": "HfGe2", "space_group": "Cmcm", "share_of_atoms": 0.25, "formation_energy_eV_per_atom": -0.479, "structure_is_from": "the Materials Project"}], "energy_above_that_mixture_meV_per_atom": 38}, "measured": ["Measured on HfGe (Pnma): band gap 0 eV (metallic, no gap)."], "notes_on_the_results": {"notes": ["Another structure of this formula, one built by analogy with a form of ZrGe, in space group Pnma, lies 35 meV per atom below the crystal. That structure has a formation energy of −0.690 eV per atom and 18.2 Å³ per atom, and is listed with 8 atoms in its primitive cell. On its own mesh of k-points, that structure's gap is zero in r²SCAN.", "No lower state came from starting with parallel spins.", "Its electrons could fill whole bands, but these overlap the next by at least 0.76 eV."]}, "run_times": {"relaxation_and_ground_state": ["The learned potential PET-MAD, first guess at the structure, which DFT may not use (4 atoms): 19 s on 4 vCPUs (AMD EPYC).", "r²SCAN single point, 4 runs (4 atoms): from 5 s (567 k-points, light settings) to 7 s (567 k-points, spin-polarised, light settings) on 4 vCPUs (AMD EPYC), summing to 25 s.", "r²SCAN relaxation (4 atoms, 567 k-points, 5 steps): 10 s on 4 vCPUs (AMD EPYC).", "r²SCAN relaxation (4 atoms, 3,468 k-points, 5 steps): 6 s on 16 vCPUs (AMD EPYC).", "r²SCAN single point with band energies, 4 runs (4 atoms, 700 k-points): from 7 s (bands at 36 k-points) to 17 s (bands at 672 k-points) on 4 vCPUs (AMD EPYC), summing to 44 s.", "r²SCAN single point with density of states (4 atoms, 1,960 k-points): 14 s on 4 vCPUs (AMD EPYC).", "r²SCAN+SOC single point with density of states (4 atoms, 1,960 k-points): 16 s on 16 vCPUs (AMD EPYC).", "Together these used 13 vCPU-minutes."]}}